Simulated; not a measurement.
{"formula": "CoBr2", "space_group": "P2_1/m", "property": "the elastic constants, and the bulk, shear and Young's moduli", "method": {"name": "small strains, starting from the crystal as relaxed in PBEsol", "program": "our DFT code", "run_in": "PBEsol", "as_run": ["Our DFT code strained the relaxed crystal, in PBEsol."], "by_quantity": ["bulk modulus: PBEsol, Hill's mean"], "in_general": "The cell is strained slightly along each independent direction, its atoms are relaxed, and the elastic constants are read from the stresses, in the ground state's own method and magnetic order. The moduli are Hill's means for a dense polycrystal at 0 K. They say how a perfect crystal gives at first, and nothing of when it yields or breaks. Our DFT code, VASP or ABINIT gives the forces and stresses, and our own scripts fit the constants to them. Outside our DFT code they also relax the atoms, and they correct VASP's stress for its cutoff."}, "notes": ["Our DFT code strained the relaxed crystal, in PBEsol."], "caution": "Some of these results are doubtful; see the notes after them.", "structure": {"cell": {"a": 6.027, "b": 3.624, "c": 6.463, "beta": 90.78}, "sites": [["Co", "2e", 0.2142, 0.25, 0.4985], ["Br", "2e", 0.5942, 0.25, 0.7067], ["Br", "2e", 0.9037, 0.25, 0.2585]], "relaxed_in": "PBEsol", "starting_structure": "a calculated one from the Materials Project"}, "values": {"bulk_modulus_in_GPa": 15, "shear_modulus_in_GPa": 9, "Young's_modulus_in_GPa": 23}, "notes_on_the_results": {"notes": ["Elastic constants in GPa (atoms relaxed under strains of about 1%, x along a and y in the plane of a and b): C₁₁ = 65.4, C₁₂ = 17.9, C₁₃ = 3.8, C₂₂ = 79.6, C₂₃ = 2.8, C₃₃ = 8.2, C₄₄ = 1.6, C₅₅ = 2.3, C₆₆ = 26.1, C₁₅ = 0.2, C₂₅ = −0.6, C₃₅ = 0.7, C₄₆ = −0.7.", "A polycrystal, by Hill's mean: bulk modulus 15.0 GPa, shear modulus 9.2 GPa, Young's modulus 22.8 GPa, Poisson's ratio 0.25. The crystal is so anisotropic that the mean is only a rough guide, since Reuss's and Voigt's bounds put the bulk modulus between 7.5 and 22.5 GPa and the shear modulus between 3.7 and 14.6 GPa."]}, "run_times": {"this_calculation": ["Our DFT code, PBEsol relaxation in a fixed cell for the elastic constants, 9 runs (12 atoms, 765 k-points, spin-polarised): from 26 s (1 step) to 6.7 min (5 steps) on 16 vCPUs, summing to 26 min."]}}